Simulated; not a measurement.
{"molecule": "Rh(PF3)", "what": "The cross section and rate for the ionisation of (trifluorophosphine)rhodium by electrons, with its polarisability, in the gas", "formula": "F3PRh", "ligands": {"PF3": "trifluorophosphine"}, "about": "Each species is calculated as one molecule in vacuum, in its lowest form found. Molecules are chosen to fill series, and some have never been made.", "series": ["The ions of M(PF3), in the gas", "The ions of RhL (L neutral), in the gas", "The ions of Rh(PF3)ₙ, in the gas"], "method": {"structure": "The lowest form found of the neutral, a doublet, from starts that the learned potential OrbMol-v2 proposed. It was relaxed in ωB97X-D3(BJ), in PySCF.", "cross_section": "The binary-encounter-Bethe (BEB) model of Kim and Rudd (Phys. Rev. A 50, 3954), a formula with no fitted constant, on the binding and kinetic energies of Hartree–Fock orbitals from PySCF 2.15.1. Those are in def2-TZVP. The level with the largest share (99%) of the orbital that ωB97X-D3(BJ)'s ion lacks is moved to ωB97M-V's vertical ionisation energy, as is any that lies above that, and the others keep Hartree–Fock's energies, which are often too deep. The rates depend strongly on those levels, so they're rougher than the peak. It's the total over all the ions that a collision gives, but leaves out excitation followed by autoionisation. Orbitals of like energies are listed together. Atoms beyond Ne have that basis uncontracted, and SBKJC core potentials, after Huo and Kim (Chem. Phys. Lett. 319, 576). Ionisation from those cores is left out.", "on_G₀W₀'s_levels": "The same sum, on ωB97X-D3(BJ)'s orbitals in that basis, with their binding energies from PySCF's G₀W₀ (density-fitted, by analytic continuation), and with no level moved. Each estimates a band of the photoelectron spectrum, without spin–orbit coupling, though beyond about 20 eV a real band often breaks up into satellites. Levels that DFT puts deeper than 40 eV only keep DFT's energies, and are marked so. A level's make-up is Löwdin's, in the free atoms' orbitals. Each spin has levels of its own, which only roughly stand for the ion's multiplets.", "dipole_and_polarisability": "ωB97M-V without its VV10 term, in PySCF, with all electrons in x2c-TZVPPall and diffuse functions. The polarisability is the electronic part alone, from the dipole in small static fields."}, "checks_against_measurements": ["On 1 measured peak cross section of a transition metal's compound, BEB on Hartree–Fock's levels is off by 0.30 Å² (2.0%), but that is too few to judge. BEB on G₀W₀'s levels is off by 9.7%.", "The rates, and the cross sections away from the peak, aren't checked.", "On 23 measured first photoelectron bands of transition metals' compounds (mostly closed shells), G₀W₀ is off by a mean of 0.25 eV (2.6%) and at most 0.7 eV, which passes the limit of 5% that was set beforehand. Their deeper levels aren't checked.", "On 16 measured polarisabilities (of hydrides, halides, three metallocenes and OsO4), ωB97M-V is off by a mean of 0.31 Å³ (3.6%), which passes the limit of 6% that was set beforehand, as do its trends. It had no case like this one, so this counts as unchecked."], "vertical_ionisation_energy_eV": {"ωB97M-V": 8.14, "PBE0-D3(BJ)": 8.07, "r²SCAN-D4": 8.03, "B2GP-PLYP-D3(BJ)": 8.3, "CCSD(T)": 8.22}, "Hartree–Fock_orbitals_[binding_eV,kinetic_eV,electrons]": [[8.0, 52.7, 1, "moved to the ionisation energy"], [9.0, 52.8, 1], [10.2, 65.5, 2], [10.7, 73.5, 1], [11.2, 70.8, 3], [12.2, 75.7, 1], [14.7, 54.6, 2], [17.6, 90.8, 2], [18.0, 88.5, 4], [19.2, 81.6, 4], [20.5, 68.2, 2], [21.1, 74.8, 4], [24.6, 62.7, 2], [44.0, 104.8, 4], [45.5, 92.8, 2], [61.3, 64.9, 2], [63.3, 64.2, 2], [64.6, 64.6, 2], [100.4, 43.0, 2], [716.2, 1013.4, 6]], "BEB_cross_section_Å²": {"10 eV": 0.209, "12 eV": 0.744, "15 eV": 1.78, "20 eV": 3.47, "30 eV": 6.58, "50 eV": 9.58, "70 eV": 10.7, "100 eV": 11.0, "200 eV": 9.57, "500 eV": 6.11, "1000 eV": 3.84}, "its_peak": {"eV": 95, "Å²": 11.0}, "BEB_rate_coefficient_for_Maxwellian_electrons_m³_per_s": {"kT = 2 eV": {"value": 3.7e-16, "with_the_methods'_highest_and_lowest_ionisation_energies": [3.6e-16, 3.9e-16]}, "kT = 3 eV": {"value": 2.5e-15, "with_the_methods'_highest_and_lowest_ionisation_energies": [2.4e-15, 2.5e-15]}, "kT = 5 eV": {"value": 1.4e-14, "with_the_methods'_highest_and_lowest_ionisation_energies": [1.4e-14, 1.4e-14]}, "kT = 10 eV": {"value": 6.9e-14, "with_the_methods'_highest_and_lowest_ionisation_energies": [6.9e-14, 7e-14]}}, "on_G₀W₀'s_levels": {"G₀W₀_levels_[binding_eV,kinetic_eV,electrons,make-up]": [[7.8, 53.6, 1, "59% Rh 4d, 24% Rh 5s"], [8.4, 53.8, 1, "56% Rh 4d, 24% Rh 5s"], [9.0, 72.6, 1, "100% Rh 4d"], [9.3, 69.1, 3, "93% Rh 4d"], [9.8, 68.7, 2, "91% Rh 4d"], [10.1, 74.6, 1, "100% Rh 4d"], [13.3, 61.6, 2, "38% F 2p, 29% Rh 4d"], [15.2, 92.9, 2, "100% F 2p"], [15.7, 88.9, 4, "97% F 2p"], [16.8, 81.7, 4, "98% F 2p"], [18.0, 62.5, 2, "72% F 2p"], [18.8, 75.4, 4, "83% F 2p"], [22.0, 62.5, 2, "57% F 2p, 25% P 3s"], [37.6, 105.5, 4, "88% F 2s"], [39.1, 90.3, 2, "75% F 2s"], [55.4, 65.0, 4, "100% Rh 4p", "DFT's"], [56.4, 65.2, 2, "100% Rh 4p", "DFT's"], [89.1, 43.7, 2, "98% Rh 4s", "DFT's"], [674.4, 1012.8, 6, "100% F 1s", "DFT's"]], "BEB_cross_section_Å²": {"8 eV": 0.0201, "10 eV": 0.456, "12 eV": 1.38, "15 eV": 2.7, "20 eV": 5.0, "30 eV": 8.65, "50 eV": 11.9, "70 eV": 13.0, "100 eV": 13.2, "200 eV": 11.3, "500 eV": 7.13, "1000 eV": 4.45}, "its_peak": {"eV": 90, "Å²": 13.3}, "BEB_rate_coefficient_for_Maxwellian_electrons_m³_per_s": {"kT = 2 eV": 6.5e-16, "kT = 3 eV": 4e-15, "kT = 5 eV": 2.1e-14, "kT = 10 eV": 9.3e-14}, "agreement": "Its first level, at 7.75 eV, is 5% below ωB97M-V's vertical ionisation energy without its spin–orbit shift. Its peak is 21% above that on Hartree–Fock's levels, and its rate at kT = 3 eV is 60% above theirs."}, "in_ωB97M-V": {"dipole_moment_D": 3.79, "mean_polarisability_Å³": 8.91}, "atoms_in_ωB97X-D3(BJ)_Å": "Rh 0.000 0.000 0.000; F -2.112 1.442 -1.913; P -0.588 1.277 -1.555; F -0.078 1.026 -3.023; F -0.243 2.812 -1.500", "run_times": ["ωB97X-D3(BJ) relaxations of a neutral species, with its vibrations, and its single points in four functionals and with spin–orbit coupling, and its ions at that structure, its Hartree–Fock orbitals and its dipole in small fields, in PySCF (5 atoms): 1,440 s on 4 vCPUs (AMD EPYC).", "ωB97X-D3(BJ) single points of a neutral and its cation, with the neutral's Hartree–Fock orbitals and G0W0 levels, in PySCF (5 atoms): 56 s on 4 vCPUs (AMD EPYC)."]}